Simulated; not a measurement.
{"formula": "Sc2ZrRh3Si3", "space_group": "Amm2", "property": "relaxed structure and formation energy", "method": {"name": "r²SCAN", "program": "dft", "known_error": "On alloys and other crystals with few anions or none in our tests, it missed measured formation enthalpies by 0.05 eV per atom and volumes by 1.5% on average. Its competing phases and elements may have used any of our builds. Put on one zero, their energies agreed within 0.13 meV per atom in nine of ten, but about one magnetic run in fifty ended in another state."}, "notes": ["A learned potential took the relaxation's first steps, and DFT finished it. No distortion of lower symmetry was looked for, except any that an order of spins or orbitals brings, so the crystal may be unstable against one.", "The hull is built from a list of measured and predicted phases of these elements, in the same method. Most of those were relaxed by a learned potential and then loosely by DFT, which in a few left the potential's cell as it was.", "In our tests the cohesive energies of 22 transition metals missed by 0.4 eV per atom on average, and a compound carries its elements' errors in proportion.", "The states at the Fermi level are averaged over about 0.1 eV.", "A label such as Rh1 counts that element's sites, in the structure's order.", "The formation energy is relative to hcp Sc (ferromagnetic in r²SCAN, unlike the real metal; the moments lower that metal by about 40 meV per Sc atom), ω-Zr (lower in r²SCAN than its usual form), fcc Rh and diamond Si.", "Our list of phases has no other structure of this formula, so none was compared."], "structure": {"cell": {"a": 3.841, "b": 11.31, "c": 6.54}, "sites": [["Sc", "4d", 0, 0.2118, 0], ["Zr", "2a", 0, 0, 0.3646], ["Rh", "2b", 0.5, 0, 0.0338], ["Rh", "4e", 0.5, 0.1217, 0.6654], ["Si", "2a", 0, 0, 0.7906], ["Si", "4e", 0.5, 0.1681, 0.2883]], "relaxed_in": "r²SCAN", "before_relaxation": {"source": "a calculated one from the Open Quantum Materials Database", "space_group": "Amm2", "cell": {"a": 3.771, "b": 11.45, "c": 6.651}, "sites": [["Sc", "4d", 0, 0.2095, 0], ["Zr", "2a", 0, 0, 0.3688], ["Rh", "2b", 0.5, 0, 0.0359], ["Rh", "4e", 0.5, 0.1227, 0.6663], ["Si", "2a", 0, 0, 0.7907], ["Si", "4e", 0.5, 0.1683, 0.2902]]}}, "values": {"formation_energy_eV_per_atom": -1.134, "energy_above_hull_meV_per_atom": 34, "cohesive_energy_eV_per_atom": 6.03, "band_gap_eV": 0.0, "states_at_fermi_level_per_eV_per_atom": 0.48, "unenhanced_sommerfeld_coefficient_mJ_per_K2_per_mol_of_atoms": 1.12, "density_g_per_cm3": 6.71, "volume_Å3_per_atom": 15.78, "magnetic_order": "none", "dimensions_of_bonding": 3, "is_polar": true, "nearest_neighbours_Å": {"Rh–Si": 2.49, "Sc–Si": 2.73, "Zr–Si": 2.75}, "neighbours": {"Sc": "5 Si (2 at 2.73, 2 at 2.74 and 1 at 2.76 Å), 6 Rh (2 at 2.90 and 4 at 3.08 Å), 2 Zr at 3.38 Å and 2 Sc at 3.38 Å", "Zr": "5 Si (4 at 2.75 and 1 at 2.79 Å), 6 Rh (2 at 2.89 and 4 at 3.07 Å) and 4 Sc at 3.38 Å", "Rh1": "4 Si (2 at 2.49 and 2 at 2.53 Å), 2 Rh at 2.77 Å, 2 Zr at 2.89 Å and 4 Sc at 3.08 Å", "Rh2": "4 Si (2 at 2.50, 1 at 2.51 and 1 at 2.52 Å), 2 Rh at 2.75 and 2.77 Å, 4 Sc (2 at 2.90 and 2 at 3.08 Å) and 2 Zr at 3.07 Å", "Si1": "6 Rh (2 at 2.49 and 4 at 2.50 Å), 2 Sc at 2.76 Å and 1 Zr at 2.79 Å", "Si2": "3 Rh (1 at 2.51, 1 at 2.52 and 1 at 2.53 Å), 4 Sc (2 at 2.73 and 2 at 2.74 Å) and 2 Zr at 2.75 Å"}, "shortest_distances_of_other_pairs_Å": {"Si–Si": 3.76, "Zr–Zr": 3.84}, "lowest_mixture_of_other_formulas": [{"formula": "ScRhSi", "space_group": "Pnma", "share_of_atoms": 0.667, "formation_energy_eV_per_atom": -1.174, "structure_is_from": "the Materials Project"}, {"formula": "ZrRhSi", "space_group": "Pnma", "share_of_atoms": 0.333, "formation_energy_eV_per_atom": -1.159, "structure_is_by_analogy": true}], "energy_above_that_mixture_meV_per_atom": 34}, "notes_on_the_results": {"notes": ["No lower state came from starting with parallel or opposed spins."]}, "run_times": {"relaxation_and_ground_state": ["The learned potential PET-MAD, first guess at the structure, which DFT may not use (9 atoms): 13 s on 4 vCPUs (AMD EPYC).", "r²SCAN single point, 9 runs (9 atoms): from 12 s (224 k-points, light settings) to 26 s (224 k-points, spin-polarised, light settings) on 4 vCPUs (AMD EPYC), summing to 2.9 min.", "r²SCAN single point, 3 runs (18 atoms, spin-polarised, light settings): from 14 s to 17 s (both of those: 128 k-points) on 16 vCPUs (AMD EPYC), summing to 47 s.", "r²SCAN relaxation (9 atoms, 288 k-points, 5 steps): 13 s on 16 vCPUs (AMD EPYC).", "r²SCAN single point with band energies (9 atoms, 324 k-points, bands at 265 k-points): 13 s on 16 vCPUs (AMD EPYC).", "Together these used 32 vCPU-minutes."]}}